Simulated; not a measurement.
{"material": "amorphous SiO₂/largely crystalline HfO₂ with an oxide layer of 50% Pm and 50% Zr, at 3.6×10¹⁴ cations/cm²", "family": "thinner and thicker dipole layers between amorphous silica and largely crystalline hafnia", "design": {"dopant": "Pm", "codopant": "Zr", "share": 50, "cations": 4}, "added_cations_1e14_per_cm2": {"Pm": 1.81, "Zr": 1.81}, "method": "Learned potentials made this structure. NEP89 quenched the two films, and PET-MAD relaxed them, and then, with every mass set to 25 u, melted the middle of the stack at 5000 K, held it at 3200 K for 4.5 ps, cooled it to 1400 K in 9 ps and then to 100 K, and relaxed it. r²SCAN in our DFT code at 500 eV (PAW, Γ point, dipole correction) then relaxed it for up to 12 steps, towards 0.12 eV/Å. Atoms tagged 0 stayed where the potentials put them, and those tagged 2 moved as one body. The undoped stacks' and crystalline oxides' values were calculated beforehand in our DFT code, with the same PAW files. A threshold shift is the vacuum step of a blank, which is the same stack with a layer of HfO₂, less this stack's. The learned potential is poor for open 4f shells, so it melted La in place of Pm, and only the DFT relaxation tells the two apart. There Pm is trivalent, with its 4f electrons held in the core, so their levels are left out of the gap. The blank's layer has as many cations as this one. What HSE06 adds to the blank is taken from a blank with eight. No cell was tested for whether bonds still join the silica to the hafnia.", "check_against_measurements": "At this dose the method failed its check. With La, Al and Y, mean shifts from the blank were 0.165 V off, where predicting no shift gives 0.166, though the three came out in the measured order. From the stack with no layer, which wasn't the check's zero, they were 0.05 V off. The measured values were interpolated or scaled from other doses, and the other elements and quantities are unchecked at this one. No measured shift was compared for Pm. No measured shift was compared for Zr.", "limits": "There is no silicon channel, gate metal or fixed charge, and the layer was put at the interface by hand. The potentials have no explicit long-range electrostatics. PET-MAD's energies favour large dipoles more than r²SCAN's do, so it probably exaggerates differences between layers. The slab's free faces can set its gap. The melt's height is fixed by an assumed volume for each oxide, which the added thickness mostly repeats.", "note": "This is one small glass. Its step scatters from glass to glass by 0.6 to 1.2 V, depending on the layer, so only the mean of many is a prediction. A state's shares are as our DFT code divides it among the atoms, and another division would give other shares.", "caution": "Some of these results are doubtful; see the notes after them.", "zero_of_the_shifts": "The blank only adds HfO₂ to HfO₂, which should shift nothing, yet its vacuum step lies 0.21 ± 0.05 V from that of the stack with no layer, for an unknown cause. So the zero of these shifts is unsure by about that much, and those from the blank were mostly more negative than the measured ones.", "threshold_shift_of_all_cells_V": {"mean": -0.258, "standard_error": 0.069, "cells": 127, "mean_from_the_stack_with_no_layer": -0.045}, "r2SCAN": {"vacuum_step_hafnia_less_silica_eV": -0.993, "slab_gap_eV": 4.324, "highest_filled_state_shares": {"O": 0.95, "Si": 0.02, "Hf": 0.01, "Pm": 0.01, "Zr": 0.0}, "lowest_empty_state_shares": {"O": 0.32, "Si": 0.0, "Hf": 0.13, "Pm": 0.03, "Zr": 0.52}, "threshold_shift_V": -0.578, "largest_force_left_eV_per_angstrom": 0.077, "dopants": {"Pm": {"effective_coordination_number": 5.06, "oxygen_bond_angstrom": 2.387, "share_of_its_oxygens_on_Si": 0.36, "share_of_its_oxygens_on_Hf": 0.73}, "Zr": {"effective_coordination_number": 4.59, "oxygen_bond_angstrom": 2.051, "share_of_its_oxygens_on_Si": 0.33, "share_of_its_oxygens_on_Hf": 0.67}}, "Si_O_Si_bridges": 42, "oxygens_on_one_Si": 11, "O_O_bonds": 0}, "structure_from_the_learned_potentials": {"cell_angstrom": [10.5, 10.5, 28.0], "elements": "O O O O O Si Si O O O O O O O Si O O Si O O O Si Si Si Si O O Si O O O Si O Si O O O O O O O Si O O O Si O Si O O Si Si O O Si O Si O O Si Si O O O Si O Si O O Si O Si Hf Hf Hf Hf Hf O O O O Hf O O Hf O Hf Hf Hf O O O O Hf O Hf O O O O O O O O O O O O O O O Hf Hf O Hf O Hf O O O Hf O Hf O O O O Hf O Hf O Hf Hf Hf O O O O O O O O O Hf Pm Zr O O O O O Pm Zr O O", "tags": "11101111001111100001111010001011000001101101100001000001001011000110000121212121212221212211122211122221221121121221221211112211111121221221221111111111111", "positions_angstrom": [[4.799, 8.77, 11.075], [2.508, 7.758, 10.54], [2.085, 4.398, 10.054], [6.349, 4.383, 5.793], [6.865, 8.928, 9.378], [3.814, 7.542, 11.492], [1.726, 3.585, 11.422], [4.655, 6.17, 11.188], [3.03, 7.819, 6.146], [0.044, 4.913, 8.524], [6.795, 10.189, 11.877], [8.55, 3.256, 12.378], [9.057, 5.846, 13.127], [7.021, 4.824, 11.16], [2.156, 0.568, 11.58], [4.617, 9.996, 6.314], [5.6, 1.878, 5.8], [1.66, 4.864, 8.58], [2.139, 3.711, 7.548], [3.148, 3.594, 12.248], [6.944, 7.447, 11.552], [7.858, 3.45, 10.903], [2.479, 8.97, 9.453], [7.954, 4.515, 6.058], [6.223, 6.134, 10.779], [3.749, 8.804, 8.495], [10.024, 2.492, 7.479], [2.183, 3.877, 5.927], [6.851, 2.576, 9.968], [4.959, 3.397, 7.873], [1.537, 9.991, 12.582], [9.652, 4.306, 13.06], [3.728, 3.622, 5.497], [8.817, 10.15, 6.194], [9.662, 0.844, 5.462], [1.021, 2.878, 5.332], [1.15, 9.013, 8.492], [5.481, 2.565, 12.92], [6.381, 6.374, 9.2], [2.187, 6.271, 7.985], [0.504, 4.354, 12.113], [4.25, 2.425, 11.892], [5.723, 0.973, 8.272], [9.719, 9.548, 10.411], [2.441, 10.427, 10.123], [6.803, 7.678, 8.345], [1.872, 5.429, 5.518], [10.202, 9.527, 8.976], [5.679, 7.827, 7.176], [1.376, 1.984, 11.286], [5.149, 3.364, 6.245], [10.038, 2.383, 5.851], [9.385, 9.998, 7.695], [8.171, 4.303, 7.673], [5.798, 0.552, 6.69], [4.395, 2.449, 10.263], [9.48, 3.697, 8.421], [8.848, 3.365, 5.312], [3.128, 1.175, 17.087], [4.233, 8.568, 6.98], [6.414, 8.985, 10.95], [9.174, 3.371, 9.951], [7.244, 10.468, 6.31], [8.555, 5.945, 5.541], [9.135, 7.288, 6.26], [2.635, 7.248, 15.401], [5.493, 2.376, 9.08], [8.223, 7.359, 7.619], [0.26, 7.228, 6.438], [1.817, 6.752, 6.474], [8.934, 8.699, 5.459], [2.791, 0.914, 15.538], [0.945, 1.338, 22.252], [4.572, 4.898, 18.201], [3.539, 3.088, 21.167], [10.386, 8.473, 18.545], [8.787, 6.588, 21.144], [4.001, 3.114, 18.925], [2.423, 4.836, 20.872], [3.844, 6.63, 19.003], [7.668, 4.839, 20.86], [4.539, 6.764, 15.104], [4.91, 3.092, 22.641], [7.352, 10.082, 22.677], [6.204, 1.336, 22.264], [0.925, 3.17, 18.304], [3.54, 6.59, 21.165], [4.918, 3.55, 14.73], [8.785, 10.088, 21.143], [2.096, 3.085, 22.688], [9.193, 1.416, 17.017], [5.348, 5.357, 14.008], [6.983, 8.299, 18.315], [6.204, 4.838, 22.261], [10.154, 3.087, 22.619], [0.949, 4.835, 22.254], [3.639, 10.105, 14.917], [8.163, 6.771, 15.613], [8.945, 3.095, 19.055], [4.949, 1.344, 20.682], [4.95, 8.338, 20.68], [7.353, 6.588, 22.675], [2.095, 6.588, 22.681], [1.252, 0.291, 15.268], [7.669, 8.337, 20.856], [10.196, 1.341, 20.662], [6.65, 1.566, 18.134], [5.413, 6.918, 16.97], [10.197, 8.342, 20.664], [7.681, 0.025, 15.548], [5.467, 10.012, 17.314], [6.206, 8.335, 22.259], [7.536, 6.461, 17.457], [7.352, 3.089, 22.677], [0.948, 8.339, 22.252], [0.649, 6.589, 17.864], [3.538, 10.091, 21.164], [4.908, 10.091, 22.636], [6.567, 4.7, 17.96], [2.094, 10.088, 22.685], [4.594, 1.165, 18.404], [9.038, 4.763, 17.054], [7.801, 3.013, 17.232], [0.94, 10.109, 18.411], [10.155, 6.589, 22.618], [4.909, 6.589, 22.64], [4.082, 4.742, 16.265], [4.97, 8.36, 18.508], [3.377, 2.215, 14.78], [2.164, 8.9, 14.172], [3.386, 7.644, 13.039], [10.329, 4.795, 18.601], [8.786, 3.089, 21.144], [10.497, 1.403, 18.569], [2.421, 1.34, 20.869], [10.197, 4.836, 20.666], [6.494, 2.913, 15.687], [2.424, 8.342, 20.871], [4.947, 4.842, 20.681], [9.302, 8.919, 16.879], [10.153, 10.094, 22.618], [7.668, 1.337, 20.866], [8.888, 6.592, 19.016], [7.527, 10.22, 17.522], [5.968, 0.032, 13.957], [7.724, 7.32, 13.713], [10.171, 4.022, 14.547], [8.583, 9.037, 13.725], [5.894, 8.101, 14.317], [3.628, 0.95, 12.206], [3.802, 9.96, 19.131], [0.226, 6.066, 15.451], [9.686, 9.929, 15.176], [0.325, 8.31, 14.697], [8.934, 10.135, 19.076]]}, "structure_after_r2SCAN": {"cell_angstrom": [10.5, 10.5, 28.0], "elements": "O O O O O Si Si O O O O O O O Si O O Si O O O Si Si Si Si O O Si O O O Si O Si O O O O O O O Si O O O Si O Si O O Si Si O O Si O Si O O Si Si O O O Si O Si O O Si O Si Hf Hf Hf Hf Hf O O O O Hf O O Hf O Hf Hf Hf O O O O Hf O Hf O O O O O O O O O O O O O O O Hf Hf O Hf O Hf O O O Hf O Hf O O O O Hf O Hf O Hf Hf Hf O O O O O O O O O Hf Pm Zr O O O O O Pm Zr O O", "tags": "11101111001111100001111010001011000001101101100001000001001011000110000121212121212221212211122211122221221121121221221211112211111121221221221111111111111", "positions_angstrom": [[4.761, 8.751, 11.05], [2.481, 7.739, 10.516], [2.098, 4.391, 10.046], [6.349, 4.383, 5.793], [6.848, 8.929, 9.377], [3.783, 7.52, 11.472], [1.734, 3.575, 11.411], [4.627, 6.153, 11.153], [3.03, 7.819, 6.146], [0.044, 4.913, 8.524], [6.719, 10.18, 11.885], [8.572, 3.291, 12.38], [9.069, 5.883, 13.108], [7.012, 4.827, 11.161], [2.133, 0.55, 11.57], [4.617, 9.996, 6.314], [5.6, 1.878, 5.8], [1.66, 4.864, 8.58], [2.139, 3.711, 7.548], [3.158, 3.573, 12.235], [6.904, 7.444, 11.536], [7.86, 3.456, 10.91], [2.476, 8.967, 9.449], [7.954, 4.515, 6.058], [6.199, 6.125, 10.764], [3.749, 8.804, 8.495], [10.024, 2.492, 7.479], [2.183, 3.877, 5.927], [6.846, 2.584, 9.976], [4.959, 3.397, 7.873], [1.514, 9.96, 12.555], [9.68, 4.351, 13.044], [3.728, 3.622, 5.497], [8.817, 10.15, 6.194], [9.662, 0.844, 5.462], [1.021, 2.878, 5.332], [1.15, 9.013, 8.492], [5.483, 2.507, 12.906], [6.386, 6.366, 9.189], [2.187, 6.271, 7.985], [0.516, 4.367, 12.082], [4.244, 2.384, 11.885], [5.723, 0.973, 8.272], [9.718, 9.549, 10.409], [2.438, 10.423, 10.112], [6.803, 7.678, 8.345], [1.872, 5.429, 5.518], [10.202, 9.527, 8.976], [5.679, 7.827, 7.176], [1.369, 1.978, 11.283], [5.149, 3.364, 6.245], [10.038, 2.383, 5.851], [9.385, 9.998, 7.695], [8.171, 4.303, 7.673], [5.798, 0.552, 6.69], [4.393, 2.413, 10.258], [9.48, 3.697, 8.421], [8.848, 3.365, 5.312], [3.108, 1.182, 17.037], [4.233, 8.568, 6.98], [6.372, 8.981, 10.942], [9.167, 3.367, 9.948], [7.244, 10.468, 6.31], [8.555, 5.945, 5.541], [9.135, 7.288, 6.26], [2.573, 7.226, 15.365], [5.494, 2.374, 9.08], [8.223, 7.359, 7.619], [0.26, 7.228, 6.438], [1.817, 6.752, 6.474], [8.934, 8.699, 5.459], [2.775, 0.922, 15.486], [0.924, 1.374, 22.198], [4.551, 4.926, 18.153], [3.519, 3.124, 21.113], [10.32, 8.52, 18.481], [8.767, 6.624, 21.09], [3.982, 3.152, 18.872], [2.402, 4.872, 20.818], [3.838, 6.659, 18.95], [7.647, 4.875, 20.805], [4.487, 6.74, 15.061], [4.89, 3.128, 22.586], [7.332, 10.118, 22.623], [6.184, 1.372, 22.209], [0.876, 3.198, 18.253], [3.52, 6.626, 21.11], [4.91, 3.559, 14.664], [8.765, 10.124, 21.089], [2.076, 3.121, 22.634], [9.142, 1.44, 16.954], [5.334, 5.368, 13.941], [6.958, 8.333, 18.261], [6.184, 4.874, 22.206], [10.134, 3.123, 22.565], [0.928, 4.871, 22.2], [3.627, 10.113, 14.861], [8.173, 6.821, 15.58], [8.914, 3.135, 18.997], [4.929, 1.38, 20.628], [4.929, 8.374, 20.626], [7.333, 6.624, 22.621], [2.075, 6.624, 22.627], [1.241, 0.297, 15.22], [7.648, 8.373, 20.802], [10.176, 1.377, 20.608], [6.617, 1.61, 18.068], [5.403, 6.936, 16.91], [10.177, 8.378, 20.61], [7.612, 0.063, 15.46], [5.447, 10.053, 17.26], [6.186, 8.371, 22.205], [7.497, 6.491, 17.407], [7.332, 3.125, 22.623], [0.928, 8.375, 22.198], [0.564, 6.627, 17.761], [3.517, 10.127, 21.109], [4.888, 10.127, 22.581], [6.544, 4.728, 17.926], [2.074, 10.124, 22.63], [4.571, 1.197, 18.355], [9.004, 4.806, 16.986], [7.775, 3.054, 17.186], [0.888, 10.134, 18.35], [10.135, 6.625, 22.564], [4.888, 6.625, 22.586], [4.095, 4.764, 16.205], [4.952, 8.396, 18.455], [3.362, 2.232, 14.745], [2.125, 8.889, 14.16], [3.361, 7.624, 13.02], [10.287, 4.826, 18.541], [8.765, 3.124, 21.09], [10.448, 1.432, 18.513], [2.401, 1.376, 20.815], [10.176, 4.872, 20.612], [6.478, 2.974, 15.643], [2.403, 8.377, 20.817], [4.927, 4.878, 20.627], [9.254, 9.0, 16.81], [10.132, 10.13, 22.563], [7.648, 1.373, 20.812], [8.842, 6.619, 18.966], [7.493, 10.269, 17.44], [5.902, -0.073, 13.953], [7.691, 7.324, 13.668], [10.202, 4.095, 14.53], [8.527, 9.034, 13.676], [5.852, 8.104, 14.293], [3.604, 0.923, 12.2], [3.789, 9.992, 19.079], [0.078, 6.141, 15.438], [9.645, 9.969, 15.095], [0.271, 8.338, 14.669], [8.895, 10.18, 19.018]]}, "notes_on_the_results": {"known_limit": "Where our DFT code holds a lanthanide's 4f shell in the core, it uses pslibrary's PAW files with an added f projector. That projector was set by agreement with VASP, so a repeat in VASP isn't wholly independent. "}, "run_times": ["melt and quench of 2 cells with the learned potential PET-MAD, 64 runs (155 atoms): 2,363 to 4,359 s each on 4 vCPUs (AMD EPYC, Intel Xeon).", "r²SCAN relaxation in our DFT code, 127 runs (155 atoms): 109 to 729 s each on 16 vCPUs (AMD EPYC, Intel Xeon).", "HSE06 single point in our DFT code, 4 runs (155 atoms): 402 to 594 s each on 16 vCPUs (AMD EPYC)."]}